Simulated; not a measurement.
{"formula": "AuCrS2", "space_group": "R3m", "property": "electric field gradients and quadrupole couplings", "method": {"name": "r²SCAN", "program": "dft", "known_error": "These runs use the DFT code's usual PAW data, as the ground state did."}, "notes": ["The gradients are for atoms at rest. Vzz is the tensor's principal value of largest size. A coupling is the size of eQVzz/h, for the isotope's tabulated quadrupole moment Q (Stone, IAEA, INDC(NDS)-0833, 2021). A site's number counts its element's sites in the structure's order.", "Spin–orbit coupling is left out, which can move the gradients at and beside Au. In our tests it moved some heavy elements' by next to nothing, and Bi's in Bi₂Se₃ by over half.", "The gradients are those of the magnetic state, whose order, uneven filling of the orbitals or slight distortion can give a site a gradient or an asymmetry that the structure's symmetry forbids. Where it makes a site's atoms differ, the largest is given. An NQR line leaves out the hyperfine field of that order, which would split it.", "The remaining notes are on the crystal's structure and ground state.", "A real form can lie above another if it is made at high pressure or temperature. DFT can also misrank two forms, as r²SCAN puts rutile above anatase, and hcp Co above bcc.", "With spin–orbit coupling a gap in r²SCAN is usually too narrow, so it needn't be nearer the real one than the gap without.", "r²SCAN can choose the wrong magnetic order, or give one to a crystal that really has none."], "caution": "The crystal's structure or ground state is in some doubt; see the notes after the results.", "structure": {"cell": {"a": 3.523, "c": 20.224}, "sites": [["Au", "3a", 0, 0, 0], ["Cr", "3a", 0, 0, 0.1577], ["S", "3a", 0, 0, 0.4248], ["S", "3a", 0, 0, 0.886]], "relaxed_in": "r²SCAN", "starting_structure": "a guess, made by putting other elements into another crystal's structure, and relaxing or resizing it with learned potentials"}, "values": {"sites": {"Au": {"Vzz_1e21_V_per_m2": -22.6, "asymmetry": 0.0, "Vzz_axis": "along c (towards a neighbouring S)", "isotope": "197Au", "quadrupole_coupling_size_MHz": 298, "highest_NQR_line_MHz": 149}, "Cr": {"Vzz_1e21_V_per_m2": 1.27, "asymmetry": 0.0, "isotope": "53Cr", "quadrupole_coupling_size_MHz": 4.6, "highest_NQR_line_MHz": 2.3}, "S1": {"Vzz_1e21_V_per_m2": 1.41, "asymmetry": 0.0, "isotope": "33S", "quadrupole_coupling_size_MHz": 2.36, "highest_NQR_line_MHz": 1.18}, "S2": {"Vzz_1e21_V_per_m2": 7.1, "asymmetry": 0.0, "isotope": "33S", "quadrupole_coupling_size_MHz": 11.9, "highest_NQR_line_MHz": 5.96}}}, "ground_state": {"method": "r²SCAN", "program": "dft", "energy_above_hull_meV_per_atom": 176, "magnetic_order": "antiferromagnetic"}, "notes_on_the_results": {"notes": ["By Löwdin's projections in the DFT code, Au's d orbitals hold 9.75 electrons, and dxy + dx²−y² − (dxz + dyz)/2 − dz² is +0.12, with z along the axis of Vzz. These counts move charge from anions to cations, so they compare only between sites with like neighbours, and to about 0.03 electron. A positive imbalance makes Vzz more positive, but uneven p orbitals, which aren't counted, often outweigh it.", "The gradient at Au is less sure than the known error says. Those of linear gold(I) were 11 to 38% too small, and those of square-planar gold(III) up to 1.9 mm/s off, most of all where the measured one is near zero.", "The remaining notes are on the crystal's structure and ground state.", "The crystal lies 176 meV per atom above another structure of this formula, a measured one (COD 1510099) in space group R-3m.", "Without a U, the gap in r²SCAN of a compound with moments on an open d shell can be several times too narrow."]}, "run_times": {"this_property": ["r²SCAN single point with electric field gradients (8 atoms, 289 k-points, spin-polarised): 21 s on 4 vCPUs (Intel Xeon).", "r²SCAN single point (8 atoms, 289 k-points, spin-polarised): 43 s on 4 vCPUs (AMD EPYC).", "Together these used 4.3 vCPU-minutes."]}}